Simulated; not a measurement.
{"formula": "MnFe2Rh3", "space_group": "P4/mmm", "property": "electric field gradients and quadrupole couplings", "method": {"name": "r²SCAN", "program": "dft", "known_error": "In our tests on 74 crystals, none a known magnet or with a U, 83 quadrupole couplings lay typically 10% from the measured ones, but small ones can be far off, and in four salts with nearly degenerate d orbitals Fe's Mössbauer splittings were mostly 1.6 to 3 times too large."}, "notes": ["The gradients are for atoms at rest. Vzz is the tensor's principal value of largest size. A coupling is the size of eQVzz/h, for the isotope's tabulated quadrupole moment Q (Stone, IAEA, INDC(NDS)-0833, 2021). A site's number counts its element's sites in the structure's order.", "The gradients are those of the magnetic state, whose order, uneven filling of the orbitals or slight distortion can give a site a gradient or an asymmetry that the structure's symmetry forbids. Where it makes a site's atoms differ, the largest is given. An NQR line leaves out the hyperfine field of that order, which would split it.", "The remaining notes are on the crystal's structure and ground state.", "r²SCAN can give a metal moments that are too large, or that the real one lacks, and can choose the wrong order."], "caution": "Some of these results are doubtful; see the notes after them.", "values": {"sites": {"Mn": {"Vzz_1e21_V_per_m2": -0.03}, "Fe": {"Vzz_1e21_V_per_m2": 0.17, "asymmetry": 0.0}, "Rh1": {"Vzz_1e21_V_per_m2": -1.89, "asymmetry": 0.0}, "Rh2": {"Vzz_1e21_V_per_m2": 1.21, "asymmetry": 0.0}}}, "structure": {"cell": {"a": 3.01, "c": 9.094}, "sites": [["Mn", "1a", 0, 0, 0], ["Fe", "2g", 0, 0, 0.333], ["Rh", "1d", 0.5, 0.5, 0.5], ["Rh", "2h", 0.5, 0.5, 0.1762]], "relaxed_in": "r²SCAN", "starting_structure": "a guess, made by putting other elements into another crystal's structure, and relaxing or resizing it with learned potentials"}, "ground_state": {"method": "r²SCAN", "program": "dft", "energy_above_hull_meV_per_atom": 0, "magnetic_order": "ferromagnetic"}, "notes_on_the_results": {"notes": ["By Löwdin's projections, Mn's d orbitals hold 5.52 electrons, and dxy + dx²−y² − (dxz + dyz)/2 − dz² is −0.01, with z along the axis of Vzz. These counts move charge from anions to cations, so they compare only between sites with like neighbours, and to about 0.03 electron. A positive imbalance makes Vzz more positive, but uneven p orbitals, which aren't counted, often outweigh it.", "At Fe, Rh1 and Rh2, a coarser mesh of k-points may change the gradient by up to a quarter, or by 0.04 × 10²¹ V/m² where it is small.", "At Mn the asymmetry comes out as 0.00, with Vzz along c, and 55Mn's coupling and highest NQR line as 0.26 and 0.078 MHz. Only Vzz is given as a value, and it shows only that the gradient is near zero, since in a metal so small a one may be mostly the k-mesh's noise.", "The remaining notes are on the crystal's structure and ground state.", "The ground state leaves out spin–orbit coupling, which is strong on Rh, and can change or remove the moments, and with them the order and any gap."]}, "run_times": {"this_property": ["r²SCAN single point with electric field gradients, 2 runs (6 atoms, spin-polarised): 34 s (2,250 k-points) and 53 s (4,704 k-points) on 16 vCPUs (AMD EPYC).", "r²SCAN single point (6 atoms, 1,024 k-points, spin-polarised): 64 s on 4 vCPUs (AMD EPYC).", "Together these used 27 vCPU-minutes."]}}